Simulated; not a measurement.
{"formula": "La2Pd3ZnGa4", "space_group": "P-4m2", "property": "plasma frequency and Fermi velocity", "method": {"name": "r²SCAN", "program": "The DFT code and BoltzTraP2 26.3.1", "known_error": "In our tests on 28 metals, its plasma frequencies missed the measured ones by 13% in the median and were mostly too high, most of all in the magnets Fe and FeSn, at 1.7 and 2.6 times the measured."}, "notes": ["BoltzTraP2 interpolated the bands from 660 irreducible k-points. The sums over the Fermi surface are at 300 K, without spin–orbit coupling. The plasma frequency is Drude's, unscreened. All electrons are taken to have one mean free path λ, which isn't calculated. Correlations that make electrons heavier are left out."], "values": {"plasma_frequency_eV": 4.31, "rms_fermi_velocity_1e5_m_per_s": 4.48, "resistivity_times_mean_free_path_1e-16_ohm_m2": 12.9, "lowest_plasma_frequency_eV": 3.15, "highest_plasma_frequency_eV": 4.79, "resistivity_times_mean_free_path_along_best_axis_1e-16_ohm_m2": 10.4, "resistivity_times_mean_free_path_along_worst_axis_1e-16_ohm_m2": 24.3}, "structure": {"cell": {"a": 4.378, "c": 10.252}, "sites": [["La", "2g", 0, 0.5, 0.2496], ["Pd", "1a", 0, 0, 0], ["Pd", "2g", 0, 0.5, 0.626], ["Zn", "1b", 0.5, 0.5, 0], ["Ga", "1c", 0.5, 0.5, 0.5], ["Ga", "1d", 0, 0, 0.5], ["Ga", "2g", 0, 0.5, 0.8697]], "relaxed_in": "r²SCAN", "starting_structure": "a calculated one from the Alexandria database"}, "ground_state": {"method": "r²SCAN", "program": "dft", "energy_above_hull_meV_per_atom": 21, "magnetic_order": "none"}, "notes_on_the_results": {"notes": ["The plasma frequency is 4.79 eV in the ab plane and 3.15 along c, with a root mean square of 4.31. On their own k-mesh, these sums have 0.70 states per eV and atom at the Fermi level.", "The resistivity times λ is 10.4 × 10⁻¹⁶ Ω m² in the ab plane and 24.3 along c, with a harmonic mean of 12.9."]}, "run_times": {"this_property": ["r²SCAN single point with band energies (10 atoms, 256 k-points, bands at 50 k-points): 31 s on 4 vCPUs (AMD EPYC).", "r²SCAN single point with band energies, 6 runs (10 atoms, 256 k-points): from 13 s (bands at 115 k-points) to 38 s (bands at 660 k-points) on 16 vCPUs (AMD EPYC), summing to 2.7 min.", "BoltzTraP2, band interpolation and Boltzmann transport, 4 runs (10 atoms, 8 bands): from 4 s (50 irreducible k-points) to 10 s (660 irreducible k-points) on 4 vCPUs (AMD EPYC), summing to 25 s.", "Together these used 47 vCPU-minutes."]}}